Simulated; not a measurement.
{"formula": "AgAuTeSe3", "space_group": "P2_1/m", "property": "point defect", "of": {"defect": "I on Se's site", "site": ["Se", "4f", 0.0628, 0.0102, 0.2923]}, "method": {"name": "HSE06 supercell at one k-point, with the atoms held where r²SCAN+rVV10 left them after a search in PBEsol, and corrected for its size", "program": "VASP 6.6.1, with our DFT code for the band gap and the permittivities, and pydefect 0.10.1 for the correction", "known_error": "Twenty donors' levels were 0.13 eV from measured ones on average, but the eight deeper than 0.1 eV were 0.3 off and the worst 1.2; those tests had no host whose gap r²SCAN closes."}, "notes": ["A shallow level's depth isn't the hybrid's own, since the model takes its mass and permittivity from the study in r²SCAN.", "The remaining notes are on the crystal's structure and ground state.", "r²SCAN+rVV10 puts Cu's and Ag's filled d levels too high, so such a compound's gap is typically 0.6 to 1.1 eV too narrow, and can close."], "caution": "Some of these results are doubtful; see the notes after them.", "structure": {"cell": {"a": 4.437, "b": 7.856, "c": 8.646, "beta": 96.69}, "sites": [["Ag", "2e", 0.4893, 0.25, 0.6482], ["Au", "2a", 0, 0, 0], ["Te", "2e", 0.3828, 0.25, 0.9502], ["Se", "2e", 0.3977, 0.25, 0.35], ["Se", "4f", 0.0628, 0.0102, 0.2923]], "relaxed_in": "r²SCAN+rVV10", "starting_structure": "a calculated one, made by putting other elements into a structure from the Materials Project or the Crystallography Open Database and relaxing it with the learned potential PET-OMat"}, "values": {"host_band_gap_eV": 0.22, "stable_charges": [1, 0], "further_charges_may_be_stable": true, "transition_levels": [{"charges": "+1/0", "above_valence_band_eV": 0.2, "below_conduction_band_eV": 0.02, "kind": "shallow donor"}]}, "ground_state": {"method": "r²SCAN+rVV10", "program": "our DFT code", "energy_above_hull_meV_per_atom": 36, "magnetic_order": "none"}, "notes_on_the_results": {"notes": ["Charges from +3 to −1 were calculated, in a supercell of 48 atoms whose images lie 11.6 Å apart. There, at one mean-value k-point, away from Γ, VASP relaxed 16 defect structures with PBEsol, and then, with r²SCAN+rVV10, the best at each charge that the defect held. A relaxation stops, often at its first step in the second functional, once it is predicted to gain under 4 meV more in the first or 8 meV in the second, and that gain is counted. One that runs out of steps may have up to 50 meV left. The size correction (after Kumagai and Oba) uses a static permittivity of 11 to 28 by axis, from our DFT code's perturbation theory with r²SCAN. That functional gives this crystal next to no gap, so the permittivity is a rough one, from a coarse k-mesh that avoids the points of high symmetry, and with the response to a field in HSE06. Of two sites it is on the one that is lowest at a charge of +1, by 0.06 eV in PBEsol. Its other charges were started only there, and on another site its levels may differ.", "VASP then ran HSE06 on three of the defect's structures and on the perfect cell, with the atoms held. Those are the states that were stable in r²SCAN or might become so, and the hybrid hasn't tested any other charge. The valence-band top is the perfect cell's highest level, moved by r²SCAN's step from its k-point to the true top, and the gap of 0.2 eV is HSE06's by our DFT code. Spin–orbit coupling is left out, and may narrow that gap by up to a few tenths of an eV.", "As the Fermi level rises through the gap, the defect's charge goes from +1 to 0. (+1/0) is shallow: no deeper state of its electron was found, and a hydrogen-like model with a calculated band mass of 0.39 free-electron masses binds it by roughly 0.02 eV. No negative state was found to be stable in the gap.", "Counting from the valence-band top, the study from r²SCAN+rVV10's energies, in the same gap, has (+1/0) shallow, about 0.02 eV from the conduction-band bottom by a hydrogen-like model.", "At a charge of +1, it has 1 Au at 2.71 Å, 1 Se at 2.91 Å and 2 Ag at 3.10 to 3.22 Å, where Se had 1 Se at 2.42 Å, 1 Au at 2.51 Å and 2 Ag at 2.86 to 3.28 Å.", "At a charge of −1 the extra electrons spread widely from each of the search's usual starting structures that settled in PBEsol, whose conduction band lies too low. So four distorted starting structures were relaxed again at a k-point where that band lies 0.17 eV higher. The lowest structure that kept those electrons localised wasn't the best at that charge back at the usual k-point. A DX centre isn't ruled out.", "With so narrow a gap in r²SCAN the bands are far from parabolic, so the band mass is rough, and so is a shallow level's depth. Only the nearest neighbours are listed, so longer bonds may be left out.", "In r²SCAN+rVV10 the crystal's bands meet or nearly do, so its step to the valence-band top is rough."]}, "run_times": {"this_property": ["Our DFT code, r²SCAN single point, 2 runs (12 atoms): 9 s (45 k-points) and 44 s (300 k-points) on 4 vCPUs (Intel Xeon 6975P-C).", "Our DFT code, r²SCAN single point with band energies, 3 runs (12 atoms): from 22 s (160 k-points, bands at 10 k-points) to 40 s (160 k-points, bands at 248 k-points) on 4 vCPUs, summing to 85 s.", "Our DFT code, HSE06 single point with band energies (12 atoms, 54 k-points, bands at 7 k-points): 5.2 min on 16 vCPUs (Intel Xeon Platinum 8488C).", "Our DFT code, HSE06 single point (12 atoms, 54 k-points): 3.8 min on 16 vCPUs (AMD EPYC).", "Our DFT code, r²SCAN DFPT permittivity and Born charges with their ground state, stopped by an error (12 atoms, 45 k-points): 6.9 min on 16 vCPUs (Intel Xeon).", "Our DFT code, HSE06 DFPT permittivity and Born charges with their ground state (12 atoms, 45 k-points): 31 min on 32 vCPUs (AMD EPYC).", "Our DFT code, r²SCAN DFPT Γ-point phonons with their ground state (12 atoms, 45 k-points): 69 min on 4 vCPUs (Intel Xeon 6975P-C).", "pydefect, finite-size charge corrections, 17 runs: 1 to 3 s each on 4 vCPUs, summing to 36 s.", "Its runs, timed or not, include those on the perfect crystal, and the semilocal search for the defect's structures."]}}